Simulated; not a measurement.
{"formula": "CuI", "space_group": "F-43m", "property": "the elastic constants, and the bulk, shear and Young's moduli", "method": {"name": "small strains, starting from the crystal as relaxed in LDA", "program": "our DFT code", "run_in": "LDA", "as_run": ["Our DFT code strained the relaxed crystal, in LDA."], "in_general": "The cell is strained slightly along each independent direction, its atoms are relaxed, and the elastic constants are read from the stresses, in the ground state's own method and magnetic order. The moduli are Hill's means for a dense polycrystal at 0 K. They say how a perfect crystal gives at first, and nothing of when it yields or breaks. Our DFT code, VASP or ABINIT gives the forces and stresses, and our own scripts fit the constants to them. Outside our DFT code they also relax the atoms, and they correct VASP's stress for its cutoff."}, "notes": ["Our DFT code strained the relaxed crystal, in LDA."], "values": {"bulk_modulus_in_GPa": 57, "shear_modulus_in_GPa": 19, "Young's_modulus_in_GPa": 50}, "structure": {"cell": {"a": 5.864}, "sites": [["Cu", "4a", 0, 0, 0], ["I", "4c", 0.25, 0.25, 0.25]], "relaxed_in": "LDA", "starting_structure": "a measured one from the Crystallography Open Database"}, "notes_on_the_results": {"notes": ["Elastic constants in GPa (atoms relaxed under strains of about 1%): C₁₁ = 70.9, C₁₂ = 49.3, C₄₄ = 26.8.", "A polycrystal, by Hill's mean: bulk modulus 56.5 GPa, shear modulus 18.6 GPa, Young's modulus 50.3 GPa, Poisson's ratio 0.35."]}, "run_times": {"this_calculation": ["Our DFT code, LDA relaxation in a fixed cell for the elastic constants, 2 runs (2 atoms, 7×7×7 k-mesh, 3 steps): 5 to 20 s each on 4 vCPUs (Intel Xeon)."]}}